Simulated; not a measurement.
{"formula": "GaSe2", "space_group": "P-1", "property": "large polarons", "method": {"name": "r²SCAN+rVV10, by Fröhlich's model and Feynman's solution of it, from the band masses, the Born charges and the vibrations at Γ, with the response to a field in r²SCAN", "program": "dft", "known_error": "In our tests on six simple semiconductors and halides, the electrons' coupling lay within 20% of the value that follows from measurements in five (listed by Devreese, arXiv:cond-mat/0004497) and was half of it in CuCl (whose measured phonon we took from memory), and holes, edges of d or f bands and compounds of Pb, Bi or Po weren't tested."}, "notes": ["Spin–orbit coupling is left out. Where an edge is made of the levels of Se, other than s levels, it can change that carrier's mass severalfold, and the other values change with the mass.", "Masses are in electron masses, at the polar phonons' energy from each band edge, and α is the Fröhlich coupling. The model leaves out short-range forces, which can trap a carrier whatever its α.", "Here k is in the reciprocal vectors of the cell that is given."], "caution": "Some of these results are doubtful; see the notes after them.", "structure": {"cell": {"a": 3.851, "b": 5.271, "c": 7.83, "alpha": 100.43, "beta": 96.9, "gamma": 96.34}, "sites": [["Ga", "2i", 0.2134, 0.5027, 0.3329], ["Se", "2i", 0.1622, 0.6969, 0.0879], ["Se", "2i", 0.3184, 0.779, 0.6308]], "relaxed_in": "r²SCAN+rVV10", "starting_structure": "a calculated one from the Alexandria database"}, "values": {"electron_frohlich_coupling": null, "electron_polaron_binding_meV": null, "electron_polaron_mass_m_e": null, "hole_frohlich_coupling": null, "hole_polaron_binding_meV": null, "hole_polaron_mass_m_e": null, "mean_longitudinal_polar_phonon_meV": null}, "ground_state": {"method": "r²SCAN+rVV10", "program": "dft", "energy_above_hull_meV_per_atom": 89, "magnetic_order": "none"}, "notes_on_the_results": {"notes": ["A polar vibration is so soft that the coupling depends on small errors in the forces. The lowest polar one lies at 41 cm⁻¹, and its kinetic energy is 81% Se and 19% Ga. Adding (2.5 meV)² to the square of each vibration's energy changes the coupling by more than our limit of 8%.", "ε∞ is 6.82 and ε₀ is 9.76, and 1/ε∞ − 1/ε₀, as a mean over directions, is 0.0422. The longitudinal polar modes that screen most lie between 5 and 37 meV. One mean stands for them only roughly. Of all this, only ε∞ counts as a value.", "Electrons, at the zone-boundary point k = (0, 0.5, 0): the conductivity mass is 0.29, and α uses ⟨√m⟩² = 0.34. Summed over the polar modes, α is 0.61, and with a mean phonon of 22 meV the length √(ħ/2mω) is 22.9 Å. The polaron is bound by 13.3 meV, and its mass is 0.34. With the band's anisotropy, the coupling is taken to add to the polaron's mass as α = 0.81 would in a round band. By direction and band, the masses run from about 0.16 to 0.95 or more, so one mass stands for them only roughly. None of these numbers for the electrons counts as a value, since they rest on that soft vibration.", "Holes, at a point near k = (0.09, 0.29, 0.02): the conductivity mass is 1.5, and α uses ⟨√m⟩² = 1.6. Summed over the polar modes, α is 1.37, and with a mean phonon of 22 meV the length √(ħ/2mω) is 10.3 Å. The polaron is bound by 30.5 meV, and its mass is 2.0. With the band's anisotropy, the coupling is taken to add to the polaron's mass as α = 1.72 would in a round band. By direction and band, the masses run from about 0.83 to 3.5 or more, so one mass stands for them only roughly. At 0.28 Å⁻¹ from this edge the band is still within 0.03 eV of it, where even the heaviest fitted mass would put it 0.09 eV away. So these carriers are heavier along that way than the model takes them to be, and their values are rough. None of these numbers for the holes counts as a value, since they rest on that soft vibration.", "With so narrow a calculated gap, ε∞ and a light band's mass can be far off, and the polarons' values with them.", "The remaining notes are on the crystal's structure and ground state.", "At its size, the gap in r²SCAN+rVV10 is typically 20 to 40% too narrow, by our tests, and can be under half the real one."]}, "run_times": {"this_property": ["r²SCAN+rVV10 finite-difference Γ-point phonons with their ground state (6 atoms, 240 k-points): 93 s on 16 vCPUs (AMD EPYC).", "r²SCAN DFPT permittivity and Born charges with their ground state (6 atoms, 240 k-points, further k-points of its own for the field's response): 7.4 min on 4 vCPUs (Intel Xeon Platinum 8375C).", "r²SCAN+rVV10 single point with band energies, 2 runs (6 atoms, 162 k-points): 7 s (bands at 189 k-points) and 12 s (bands at 393 k-points) on 16 vCPUs (AMD EPYC).", "r²SCAN+rVV10 single point with band energies (6 atoms, 162 k-points, bands at 1 k-point): 26 s on 4 vCPUs (AMD EPYC).", "Together these used 61 vCPU-minutes."]}}